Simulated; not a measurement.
{"formula": "Cu2O2F", "space_group": "C2/c", "property": "band gap", "method": {"name": "HSE06, without phonons or spin–orbit coupling", "program": "The DFT code, with its own PAW data", "known_error": "We have no test on such magnets, and in our tests on 44 magnetic insulators of 3d metals HSE06 missed the measured gap by 0.7 eV on average."}, "notes": ["HSE06 can hold up moments and open a false gap in a compound of more than divalent copper that is really a metal.", "The remaining notes are on the crystal's structure and ground state.", "Without a U, r²SCAN can turn an insulating oxide or halide with moments into a metal.", "r²SCAN can give a metal moments that are too large, or that the real one lacks, and can choose the wrong order."], "structure": {"cell": {"a": 9.652, "b": 4.649, "c": 6.629, "beta": 132.15}, "sites": [["Cu", "8f", 0.1764, 0.0078, 0.0269], ["O", "8f", 0.1754, 0.177, 0.7707], ["F", "4e", 0, 0.2657, 0.25]], "relaxed_in": "r²SCAN", "starting_structure": "a calculated one from the Alexandria database"}, "values": {"band_gap_eV": 0.89, "gap_type": null, "least_direct_gap_eV": null, "sizes_of_the_largest_moments_within_atomic_spheres_μB": {"Cu": 0.67}}, "ground_state": {"method": "r²SCAN", "program": "dft", "energy_above_hull_meV_per_atom": 89, "band_gap_eV": 0.0, "magnetic_order": "antiferromagnetic"}, "notes_on_the_results": {"notes": ["The band edges were sought over the whole zone, but the least direct gap wasn't.", "HSE06's state is the lowest that the DFT code found in a search among other orbitals, spin states and valences, in the ground state's cell and magnetic order.", "It lies 8.5 meV per atom below the state that HSE06 reaches without a search, which over the whole zone has no gap, or one under 0.05 eV.", "Atoms of Cu whose moments are alike in size in r²SCAN, at about 0.24 μB, have from 0.20 to 0.67 μB in it.", "Its electrons have less symmetry than the structure, which wasn't relaxed in that state.", "A distortion would probably widen the gap.", "The search can miss a lower state, and doesn't try orders of the charges or orbitals that need a larger cell.", "The gap is from a k-mesh of 144 points, and changes by under 1% on one of 384.", "The structure was relaxed as a metal's, since r²SCAN leaves it no gap."]}, "run_times": {"this_property": ["HSE06 single point (10 atoms, 144 k-points, spin-polarised): 97 s on 16 vCPUs (Intel Xeon).", "HSE06 search for a lower state of the electrons (10 atoms, 144 k-points, spin-polarised): 8.3 min on 16 vCPUs (Intel Xeon).", "HSE06 single point with a search for the band edges (10 atoms, 144 k-points, spin-polarised): 51 s on 16 vCPUs (Intel Xeon).", "HSE06 single point with a search for the band edges, on a denser k-mesh (10 atoms, 384 k-points, spin-polarised): 3.1 min on 16 vCPUs (Intel Xeon).", "HSE06 single point, repeated for the band edges of the state without a search (10 atoms, 144 k-points, spin-polarised): 92 s on 16 vCPUs (Intel Xeon).", "HSE06 single point for the band edges of the state without a search (10 atoms, 144 k-points, spin-polarised): 86 s on 16 vCPUs (Intel Xeon).", "Together these used 4.5 vCPU-hours."]}}